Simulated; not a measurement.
{"formula": "Nb5Si3", "space_group": "P6_3/mcm", "property": "surface energy and work function", "of": {"face": "(0 0 0 1)", "termination": "half a plane of Nb, with Nb3Si3 at 1.31 Å beneath it as cut"}, "method": {"name": "r²SCAN on a slab", "program": "dft", "known_error": "In our r²SCAN tests, work functions were 0.2 eV too low on average and up to 0.7 (37 faces of 16 crystals), and five elements' mean surface energies within 21% of measurement; compounds' are untested."}, "notes": ["The surface stress is rough: in our test on one face of a metal, it went from 0.8 to 1.9 N/m with the mesh and the thickness.", "The cut leaves half of one plane on each side, and a face that ends in a whole plane can have very different values.", "The cut breaks 28.3 Nb–Nb (2.62 to 3.24 Å) and 24.3 Nb–Si (2.67 to 2.84 Å) bonds per nm², for the two new faces together.", "The slab is bare and stoichiometric. A learned potential (PET-OMat) chose its cut and starting positions, from which r²SCAN relaxed it. A reconstruction may have been missed, and no other thickness was tried.", "The remaining notes are on the crystal's structure and ground state.", "A real form can lie above another if it is made at high pressure or temperature. DFT can also misrank two forms, as r²SCAN puts rutile above anatase, and hcp Co above bcc."], "values": {"surface_energy_J_per_m2": 2.03, "work_function_eV": 3.61, "tensile_surface_stress_averaged_over_directions_N_per_m": 1.9, "outer_atoms_move_out_from_slab_middle_A": {"Nb": -0.11}}, "structure": {"cell": {"a": 7.557, "c": 5.25}, "sites": [["Nb", "4d", "1/3", "2/3", 0], ["Nb", "6g", 0.2506, 0, 0.25], ["Si", "6g", 0.607, 0, 0.25]], "relaxed_in": "r²SCAN", "starting_structure": "a calculated one from the Materials Project", "slab": {"atoms": 64, "thickness_A": 10.5, "surface_cell": {"a": 7.56, "b": 13.09, "gamma": 90.0}}}, "ground_state": {"method": "r²SCAN", "program": "dft", "energy_above_hull_meV_per_atom": 107, "magnetic_order": "none"}, "notes_on_the_results": {"notes": ["Another cut of this face gives 2.07 J/m², as the mean of its two sides.", "The remaining notes are on the crystal's structure and ground state.", "The crystal lies 107 meV per atom above another structure of this formula, a measured one (COD 1528784) in space group I4/mcm."]}, "run_times": {"this_property": ["The learned potential PET-OMat, first guess at the structure, which DFT may not use (16 atoms): 8 s on 4 vCPUs (Intel Xeon).", "The learned potential PET-OMat, screening and relaxations of candidate slabs, 4 runs (at most 112 atoms): from 49 s (1 face) to 2.9 min (11 faces) on 16 vCPUs (Intel Xeon), summing to 5.9 min.", "r²SCAN relaxation in a fixed cell, 3 runs (cell with vacuum): from 4 s (32 atoms, 25 k-points, 5 steps) to 5 s (48 atoms, 20 k-points, 9 steps) on one H100 GPU, summing to 14 s.", "r²SCAN relaxation in a fixed cell, 2 runs (cell with vacuum, 6 steps): 35 s (32 atoms, 35 k-points) and 2.0 min (48 atoms, 20 k-points) on 16 vCPUs (AMD EPYC).", "r²SCAN single point, 3 runs: from 26 s (16 atoms, 832 k-points) to 3.2 min (16 atoms, 768 k-points) on 4 vCPUs (Intel Xeon), summing to 4.7 min.", "r²SCAN single point, 5 runs: from 30 s (32 atoms, 88 k-points, cell with vacuum) to 1.9 min (48 atoms, 48 k-points, cell with vacuum) on 16 vCPUs, summing to 6.1 min.", "r²SCAN single point (32 atoms, 520 k-points): 4 s on one H100 GPU.", "Together these used 4.2 vCPU-hours and 18 s of an H100.", "These runs were for 5 cuts of its faces together."]}}